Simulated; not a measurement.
{"formula": "Mg2Ag2Zn15", "space_group": "R-3m", "property": "orbital make-up of the electronic states", "method": {"name": "r²SCAN, with Löwdin's projections of the states", "program": "our DFT code", "known_error": "In our tests on 61 crystals, our DFT code and VASP agreed within 0.05 eV on a centre and 1 point on a share nine times in ten, but another choice of orbitals often changes a share by 10 to 60% of itself, and typically moves a centre by 0.1 eV, or by 0.3 for an early metal's d and 0.7 for a metal's p."}, "notes": ["Our DFT code projects the states on free atoms' orbitals, made orthogonal by Löwdin's method, and our own script averages over energy, so counts and shares are approximate.", "A shell's centre is the mean energy of the middle 80% of its filled states, over all its element's atoms, and its marks are the means around their 10% and 90% points. Its count includes its share of the bonds, so a formally empty shell has one too.", "In our tests against measurement (in arXiv:1505.05245 and arXiv:2007.11150), r²SCAN put the d states of Zn and Cd 1.6 to 3.2 eV too high.", "Energies are from the Fermi level, and states are counted down to −12 eV, or −17 for Zn 3d. A shell may have gaps between its marks, so its centre is a mean and needn't be a level. Weight in a distant band can pull a mark far out, and the centre too.", "Densities of states are of both spins, and are converged to about 5%, except beside narrow peaks and in dips. Those at the Fermi level are averaged over about 0.1 eV, so beside a steep edge they take in its tail."], "caution": "Some of these results are doubtful; see the notes after them.", "structure": {"cell": {"a": 8.95, "c": 12.743}, "sites": [["Mg", "6c", 0, 0, 0.3497], ["Ag", "6c", 0, 0, 0.1133], ["Zn", "9d", 0.5, 0, 0.5], ["Zn", "18f", 0.3033, 0, 0], ["Zn", "18h", 0.1612, 0.8388, 0.4868]], "relaxed_in": "r²SCAN", "starting_structure": "a calculated one from the Alexandria database"}, "values": {"filled_shells": {"Ag 4d": {"electrons_per_atom": 9.9, "centre_eV": -5.46, "lower_mark_eV": -6.7, "upper_mark_eV": -4.5}, "Zn 3d": {"electrons_per_atom": 10.0, "centre_eV": -8.01, "lower_mark_eV": -8.7, "upper_mark_eV": -7.4}}, "states_at_the_fermi_level_per_eV_per_atom": 0.25, "mean_states_per_eV_per_atom_in_ranges_from_the_fermi_level": {"−1.5 to 0 eV": 0.24, "−0.3 to 0 eV": 0.29, "0 to 0.3 eV": 0.24, "0 to 1.5 eV": 0.25}, "shares_at_the_fermi_level_percent": {"Zn 3d": 2, "Ag 4d": 1, "the rest": 97}, "states_at_the_fermi_level_per_eV_per_atom_of_its_element": {"Ag 4d": 0.034, "Zn 3d": 0.007}}, "ground_state": {"method": "r²SCAN", "program": "our DFT code", "energy_above_hull_meV_per_atom": 36, "magnetic_order": "none"}, "notes_on_the_results": {"notes": ["Within 1.5 eV of the Fermi level the density of states, per eV and atom and averaged over about 0.1 eV, is highest (0.31) at the lower end of that range. Within 1.5 eV of the Fermi level it is lowest (0.18) at −0.60 eV.", "The rest of the states lies in shells that aren't named, such as most elements' outer s, or in no orbital, as between the atoms. At the Fermi level it is so large that the named shells are a poor description. Most metals' empty p shells aren't projected on, so their neighbours' counts and shares take in part of that weight."]}, "run_times": {"this_property": ["Our DFT code, r²SCAN single point with density of states (19 atoms, 6×6×6 k-mesh, 10×10×10 k-mesh for the density of states): 33 s on 16 vCPUs (AMD EPYC)."]}}